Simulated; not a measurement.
{"formula": "BaPdF5", "space_group": "C2/c", "property": "electric field gradients and quadrupole couplings", "method": {"name": "r²SCAN", "program": "dft", "known_error": "In our tests on 74 crystals, none a known magnet or with a U, 83 quadrupole couplings lay typically 10% from the measured ones, but small ones can be far off, and in four salts with nearly degenerate d orbitals Fe's Mössbauer splittings were mostly 1.6 to 3 times too large."}, "notes": ["The gradients are for atoms at rest. Vzz is the tensor's principal value of largest size. A coupling is the size of eQVzz/h, for the isotope's tabulated quadrupole moment Q (Stone, IAEA, INDC(NDS)-0833, 2021). A site's number counts its element's sites in the structure's order.", "The gradients are those of the magnetic state, whose order, uneven filling of the orbitals or slight distortion can give a site a gradient or an asymmetry that the structure's symmetry forbids. Where it makes a site's atoms differ, the largest is given. An NQR line leaves out the hyperfine field of that order, which would split it.", "The remaining notes are on the crystal's structure and ground state.", "r²SCAN can choose the wrong magnetic order, or give one to a crystal that really has none."], "caution": "The crystal's structure or ground state is in some doubt; see the notes after the results.", "values": {"sites": {"Ba": {"Vzz_1e21_V_per_m2": -3.51, "asymmetry": 0.12, "Vzz_axis": "at 41° to its shortest bond (to F)", "isotope": "137Ba", "quadrupole_coupling_size_MHz": 20.1, "highest_NQR_line_MHz": 10.1}, "Pd": {"Vzz_1e21_V_per_m2": null}, "F1": {"Vzz_1e21_V_per_m2": 17.7, "asymmetry": 0.28}, "F2": {"Vzz_1e21_V_per_m2": 16.3, "asymmetry": 0.04}, "F3": {"Vzz_1e21_V_per_m2": 17.8, "asymmetry": 0.21}}}, "structure": {"cell": {"a": 8.853, "b": 5.747, "c": 8.896, "beta": 114.31}, "sites": [["Ba", "4e", 0, 0.4901, 0.25], ["Pd", "4a", 0, 0, 0], ["F", "4e", 0, 0.9824, 0.25], ["F", "8f", 0.1242, 0.2919, 0.5508], ["F", "8f", 0.1924, 0.194, 0.1148]], "relaxed_in": "r²SCAN", "starting_structure": "a calculated one from the Alexandria database"}, "ground_state": {"method": "r²SCAN", "program": "dft", "energy_above_hull_meV_per_atom": 15, "magnetic_order": "antiferromagnetic"}, "notes_on_the_results": {"notes": ["In 10²¹ V/m², Vzz comes out as −8.07 (asymmetry 0.12) at Pd. That isn't given as a value, since it's what is left of large parts that cancel, on which our codes have disagreed.", "The remaining notes are on the crystal's structure and ground state.", "Another structure of this formula, one built by analogy with a form of HgPdF₅, in space group P-1, lies 13 meV per atom below the crystal.", "Without a U, the gap in r²SCAN of a compound with moments on an open d shell can be several times too narrow."]}, "run_times": {"this_property": ["r²SCAN single point with electric field gradients (14 atoms, 192 k-points, spin-polarised): 24 s on 16 vCPUs (AMD EPYC)."]}}